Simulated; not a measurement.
{"formula": "Sc4Ni3Rh", "space_group": "Pmmm", "property": "electron–phonon coupling and superconductivity", "method": {"name": "Harmonic phonons and their coupling to the electrons by linear response in r²SCAN, without spin–orbit coupling, and then the isotropic Eliashberg equations, with an assumed μ* of 0.13, the conventional value (arXiv:cond-mat/9604124), which we take at the phonons' root mean square energy", "program": "dft", "known_error": "In our tests on 39 superconductors it gave 0.3 to 5.5 times the measured transition temperature, and typically 1.3 times, on 20 its λ was typically 1.5 times the value inferred from experiment, and a few metals that hardly superconduct, or don't, got transitions of up to 12 K."}, "notes": ["The mesh of phonons stands for a supercell 13 Å wide. The electrons' smearing of 0.4 eV, with which the phonons were calculated, can hide a weak charge-density wave. For the sums over the Fermi surface, the phonons and their coupling were interpolated onto a much denser mesh.", "A transition temperature of zero means that none was found down to 0.1 K."], "caution": "Some of these results are doubtful; see the notes after them.", "structure": {"cell": {"a": 3.138, "b": 4.495, "c": 8.998}, "sites": [["Sc", "1a", 0, 0, 0], ["Sc", "1c", 0, 0, 0.5], ["Sc", "2r", 0, 0.5, 0.2457], ["Ni", "1f", 0.5, 0.5, 0], ["Ni", "2s", 0.5, 0, 0.2511], ["Rh", "1h", 0.5, 0.5, 0.5]], "relaxed_in": "r²SCAN", "starting_structure": "a calculated one from the Alexandria database"}, "values": {"electron_phonon_coupling_lambda": 0.24, "lambda_by_the_element_that_moves": {"Sc": 0.09, "Ni": 0.12, "Rh": 0.03}, "three_lowest_branches_share_of_lambda_percent": 27, "most_strongly_coupled_share_of_the_zone_that_gives_half_of_lambda_percent": 44, "superconducting_temperature_K": 0.0, "superconducting_temperature_at_other_mu_star_K": {"0.10": 0, "0.16": 0}, "superconducting_temperature_anisotropic_K": 0.0, "sommerfeld_coefficient_with_phonon_enhancement_mJ_per_K2_per_mol_of_formula_units": 14, "states_of_both_spins_at_fermi_level_per_eV_per_atom": 0.6, "plasma_energy_eV": 5.8, "root_mean_square_fermi_speed_1e6_m_per_s": 0.58, "coupling_weighted_logarithmic_mean_phonon_energy_meV": 15, "coupling_weighted_root_mean_square_phonon_energy_meV": 18, "lambda_times_mean_square_phonon_energy_meV2": 82, "phonon_energy_below_which_half_of_lambda_lies_meV": 14, "highest_phonon_energy_meV": 39}, "ground_state": {"method": "r²SCAN", "program": "dft", "energy_above_hull_meV_per_atom": 8, "magnetic_order": "none"}, "notes_on_the_results": {"notes": ["With an eighth of the points on the mesh for the Fermi surface, λ comes out within 1%. The full mesh's density of states is within 3% of the converged one. The phonons' own mesh wasn't refined. At q = (0, 0, 0.5), q = (0, 0.5, 0), q = (0, 0.5, 0.5), q = (0.5, 0, 0), q = (0.5, 0.5, 0) and q = (0.5, 0.5, 0.5) in the reciprocal axes of the cell that is given, where a distortion would double the primitive cell, the phonons are merely interpolated, so an instability there could be missed."]}, "run_times": {"this_property": ["r²SCAN single point, 2 runs (8 atoms): 9 s (72 k-points) and 21 s (704 k-points) on 4 vCPUs.", "r²SCAN relaxation (8 atoms, 288 k-points, 2 steps): 14 s on 4 vCPUs (Intel Xeon 6975P-C).", "r²SCAN DFPT electron–phonon coupling with its ground state, Boltzmann resistivity and Eliashberg equations (8 atoms, 486 k-points, 18-point q-mesh, 9,216-point fine k- and q-mesh): 43 min on 60 vCPUs (Intel Xeon).", "Together these used 43 vCPU-hours."]}}